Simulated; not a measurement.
{"series": "A film of a wurtzite-type crystal (0001), 8 cation planes thick, at the polar bulk's lattice, between Ru-ended RuAl(001) electrodes", "what_changes": "the film", "about": "These values are gathered from the members' own records, and the series may have further members that aren't given here. A pair of members is compared in the methods that have both. The methods disagree on it if two put it in opposite orders, each by more than any stated margin, and it's otherwise too close to tell if one is within that margin. Signs are counted likewise. A percentage is null where the mean size is within the margin. Agreement between methods doesn't show that they're right.", "quantities": [{"quantity": "the electron barrier at the top electrode, with the polarisation pointing towards it, with HSE06's band edges, in eV", "methods_and_checks": ["Each is a shorted, periodic stack at 0 K, relaxed in r²SCAN+rVV10 in VASP from one domain, with interfaces that the learned potential PET-MAD proposed. The other methods are single points on that structure. The electrodes are strained onto the film, by amounts and in cells that can differ between members. An alloy is one ordered arrangement. A stack with an electrode of pure Fe, Co or Ni has collinear spin, and any other has no spin, even if it's magnetic. A barrier is the distance from the Fermi level to the film's band edge, extrapolated to its outermost cations along the straight line of the electrostatic potential at its middle's atoms, whose slope is the field. In a polar (001) fluorite that line is fitted with a tail from each face, which falls to 31% a plane, so its field is the one that the middle would have without the faces' distortions. The values with HSE06's edges are r²SCAN+rVV10's, moved by HSE06's shift of the edge in the film's bulk, so for one bulk their changes are r²SCAN+rVV10's own. These ideal interfaces miss our marks against measured ones, which are rough, oxidised and full of defects. Our 52 barriers with HSE06's edges are a mean of 0.6 eV (28%) off, counting three that we couldn't calculate as wholly wrong, and their changes between electrodes 0.47 eV (94%), with 71% of signs right. In GaN the Fermi level always came out too near the valence band, by up to 1.2 eV. In our own tests, HSE06 in the whole stack differed from its edges alone by a mean of 0.15 eV, and by up to 0.7 (25%). An electrode twice as thick moved two stacks' barriers by up to 0.07 eV (3%), and Quantum ESPRESSO matched VASP's PBEsol barriers to a mean of 0.01 eV (under 1%). Faces of nearly the same energy can have very different barriers, and the search can miss a lower one. Between HfO₂, Hf₀.₅Zr₀.₅O₂ and ZrO₂ on one electrode, beyond the usual shift between those films, 30% of the barriers differed by over 0.25 eV (14% of their mean), and the worst by 2.5 eV, which can reverse the change on switching. So such a difference may come from the face that was found, and not from the film or electrode."], "members": [{"member": "Al₀.₆₇Sc₀.₃₃N", "note": "Its cell has 83 Å², with an electrode strained by up to 5%.", "HSE06's edges on r²SCAN+rVV10's line-up": 1.12}, {"member": "Ga₀.₆₇Sc₀.₃₃N", "note": "Its cell has 85 Å², with an electrode strained by up to 4%. ", "HSE06's edges on r²SCAN+rVV10's line-up": 1.51}, {"member": "Zn₀.₆₇Mg₀.₃₃O", "note": "Its cell has 82 Å², with an electrode strained by up to 6%. It has doubts on spin and carriers that may spill into the film in r²SCAN+rVV10.", "HSE06's edges on r²SCAN+rVV10's line-up": 0.88}]}, {"quantity": "the electron barrier at the top electrode, with the polarisation pointing towards it, in eV", "methods_and_checks": ["Each is a shorted, periodic stack at 0 K, relaxed in r²SCAN+rVV10 in VASP from one domain, with interfaces that the learned potential PET-MAD proposed. The other methods are single points on that structure. The electrodes are strained onto the film, by amounts and in cells that can differ between members. An alloy is one ordered arrangement. A stack with an electrode of pure Fe, Co or Ni has collinear spin, and any other has no spin, even if it's magnetic. A barrier is the distance from the Fermi level to the film's band edge, extrapolated to its outermost cations along the straight line of the electrostatic potential at its middle's atoms, whose slope is the field. In a polar (001) fluorite that line is fitted with a tail from each face, which falls to 31% a plane, so its field is the one that the middle would have without the faces' distortions. These ideal interfaces miss our marks against measured ones, which are rough, oxidised and full of defects. Our 52 barriers with HSE06's edges are a mean of 0.6 eV (28%) off, counting three that we couldn't calculate as wholly wrong, and their changes between electrodes 0.47 eV (94%), with 71% of signs right. In GaN the Fermi level always came out too near the valence band, by up to 1.2 eV. In our own tests, HSE06 in the whole stack differed from its edges alone by a mean of 0.15 eV, and by up to 0.7 (25%). An electrode twice as thick moved two stacks' barriers by up to 0.07 eV (3%), and Quantum ESPRESSO matched VASP's PBEsol barriers to a mean of 0.01 eV (under 1%). Faces of nearly the same energy can have very different barriers, and the search can miss a lower one. Between HfO₂, Hf₀.₅Zr₀.₅O₂ and ZrO₂ on one electrode, beyond the usual shift between those films, 30% of the barriers differed by over 0.25 eV (14% of their mean), and the worst by 2.5 eV, which can reverse the change on switching. So such a difference may come from the face that was found, and not from the film or electrode."], "members": [{"member": "Al₀.₆₇Sc₀.₃₃N", "note": "Its cell has 83 Å², with an electrode strained by up to 5%.", "r²SCAN+rVV10": 0.78, "PBEsol": 0.58, "LDA": 0.55, "RPBE": 0.66, "TASK": 1.15}, {"member": "Ga₀.₆₇Sc₀.₃₃N", "note": "Its cell has 85 Å², with an electrode strained by up to 4%. ", "r²SCAN+rVV10": 1.18, "PBEsol": 0.95, "LDA": 1.0, "RPBE": 1.04}, {"member": "Zn₀.₆₇Mg₀.₃₃O", "note": "Its cell has 82 Å², with an electrode strained by up to 6%. It has doubts on spin and carriers that may spill into the film in r²SCAN+rVV10.", "r²SCAN+rVV10": 0.49, "PBEsol": 0.22, "LDA": 0.24, "RPBE": 0.37}], "agreement": {"margin": 0.05, "all methods": {"on_each_member's_sign": {"agree": 3, "disagree": 0}, "on_each_pair's_order": {"agree": 3, "disagree": 0}}, "PBEsol against r²SCAN+rVV10": {"on_each_member's_sign": {"agree": 3, "disagree": 0}, "on_each_pair's_order": {"agree": 3, "disagree": 0}, "mean_difference": -0.233, "mean_absolute_difference_as_percent_of_the_mean_size": 28.6, "mean_absolute_difference_in_changes_between_members_as_percent_of_their_mean_size": 10.1}, "LDA against r²SCAN+rVV10": {"on_each_member's_sign": {"agree": 3, "disagree": 0}, "on_each_pair's_order": {"agree": 3, "disagree": 0}, "mean_difference": -0.22, "mean_absolute_difference_as_percent_of_the_mean_size": 26.9, "mean_absolute_difference_in_changes_between_members_as_percent_of_their_mean_size": 10.1}, "RPBE against r²SCAN+rVV10": {"on_each_member's_sign": {"agree": 3, "disagree": 0}, "on_each_pair's_order": {"agree": 3, "disagree": 0}, "mean_difference": -0.127, "mean_absolute_difference_as_percent_of_the_mean_size": 15.5, "mean_absolute_difference_in_changes_between_members_as_percent_of_their_mean_size": 2.9}}}, {"quantity": "the electron barrier at the top electrode, with the polarisation pointing away from it, with HSE06's band edges, in eV", "methods_and_checks": ["Each is a shorted, periodic stack at 0 K, relaxed in r²SCAN+rVV10 in VASP from one domain, with interfaces that the learned potential PET-MAD proposed. The other methods are single points on that structure. The electrodes are strained onto the film, by amounts and in cells that can differ between members. An alloy is one ordered arrangement. A stack with an electrode of pure Fe, Co or Ni has collinear spin, and any other has no spin, even if it's magnetic. A barrier is the distance from the Fermi level to the film's band edge, extrapolated to its outermost cations along the straight line of the electrostatic potential at its middle's atoms, whose slope is the field. In a polar (001) fluorite that line is fitted with a tail from each face, which falls to 31% a plane, so its field is the one that the middle would have without the faces' distortions. The values with HSE06's edges are r²SCAN+rVV10's, moved by HSE06's shift of the edge in the film's bulk, so for one bulk their changes are r²SCAN+rVV10's own. These ideal interfaces miss our marks against measured ones, which are rough, oxidised and full of defects. Our 52 barriers with HSE06's edges are a mean of 0.6 eV (28%) off, counting three that we couldn't calculate as wholly wrong, and their changes between electrodes 0.47 eV (94%), with 71% of signs right. In GaN the Fermi level always came out too near the valence band, by up to 1.2 eV. In our own tests, HSE06 in the whole stack differed from its edges alone by a mean of 0.15 eV, and by up to 0.7 (25%). An electrode twice as thick moved two stacks' barriers by up to 0.07 eV (3%), and Quantum ESPRESSO matched VASP's PBEsol barriers to a mean of 0.01 eV (under 1%). Faces of nearly the same energy can have very different barriers, and the search can miss a lower one. Between HfO₂, Hf₀.₅Zr₀.₅O₂ and ZrO₂ on one electrode, beyond the usual shift between those films, 30% of the barriers differed by over 0.25 eV (14% of their mean), and the worst by 2.5 eV, which can reverse the change on switching. So such a difference may come from the face that was found, and not from the film or electrode."], "members": [{"member": "Al₀.₆₇Sc₀.₃₃N", "note": "Its cell has 83 Å², with an electrode strained by up to 5%.", "HSE06's edges on r²SCAN+rVV10's line-up": 1.76}, {"member": "Ga₀.₆₇Sc₀.₃₃N", "note": "Its cell has 85 Å², with an electrode strained by up to 4%. ", "HSE06's edges on r²SCAN+rVV10's line-up": 2.07}, {"member": "Zn₀.₆₇Mg₀.₃₃O", "note": "Its cell has 82 Å², with an electrode strained by up to 6%. It has doubts on spin and carriers that may spill into the film in r²SCAN+rVV10.", "HSE06's edges on r²SCAN+rVV10's line-up": 0.54}]}, {"quantity": "the electron barrier at the top electrode, with the polarisation pointing away from it, in eV", "methods_and_checks": ["Each is a shorted, periodic stack at 0 K, relaxed in r²SCAN+rVV10 in VASP from one domain, with interfaces that the learned potential PET-MAD proposed. The other methods are single points on that structure. The electrodes are strained onto the film, by amounts and in cells that can differ between members. An alloy is one ordered arrangement. A stack with an electrode of pure Fe, Co or Ni has collinear spin, and any other has no spin, even if it's magnetic. A barrier is the distance from the Fermi level to the film's band edge, extrapolated to its outermost cations along the straight line of the electrostatic potential at its middle's atoms, whose slope is the field. In a polar (001) fluorite that line is fitted with a tail from each face, which falls to 31% a plane, so its field is the one that the middle would have without the faces' distortions. These ideal interfaces miss our marks against measured ones, which are rough, oxidised and full of defects. Our 52 barriers with HSE06's edges are a mean of 0.6 eV (28%) off, counting three that we couldn't calculate as wholly wrong, and their changes between electrodes 0.47 eV (94%), with 71% of signs right. In GaN the Fermi level always came out too near the valence band, by up to 1.2 eV. In our own tests, HSE06 in the whole stack differed from its edges alone by a mean of 0.15 eV, and by up to 0.7 (25%). An electrode twice as thick moved two stacks' barriers by up to 0.07 eV (3%), and Quantum ESPRESSO matched VASP's PBEsol barriers to a mean of 0.01 eV (under 1%). Faces of nearly the same energy can have very different barriers, and the search can miss a lower one. Between HfO₂, Hf₀.₅Zr₀.₅O₂ and ZrO₂ on one electrode, beyond the usual shift between those films, 30% of the barriers differed by over 0.25 eV (14% of their mean), and the worst by 2.5 eV, which can reverse the change on switching. So such a difference may come from the face that was found, and not from the film or electrode."], "members": [{"member": "Al₀.₆₇Sc₀.₃₃N", "note": "Its cell has 83 Å², with an electrode strained by up to 5%.", "r²SCAN+rVV10": 1.42, "PBEsol": 1.15, "LDA": 1.11, "RPBE": 1.25, "TASK": 1.82}, {"member": "Ga₀.₆₇Sc₀.₃₃N", "note": "Its cell has 85 Å², with an electrode strained by up to 4%. ", "r²SCAN+rVV10": 1.74, "PBEsol": 1.47, "LDA": 1.52, "RPBE": 1.57}, {"member": "Zn₀.₆₇Mg₀.₃₃O", "note": "Its cell has 82 Å², with an electrode strained by up to 6%. It has doubts on spin and carriers that may spill into the film in r²SCAN+rVV10.", "r²SCAN+rVV10": 0.15, "PBEsol": -0.18, "LDA": -0.17, "RPBE": 0.0}], "agreement": {"margin": 0.05, "all methods": {"on_each_member's_sign": {"agree": 2, "disagree": 1}, "on_each_pair's_order": {"agree": 3, "disagree": 0}}, "PBEsol against r²SCAN+rVV10": {"on_each_member's_sign": {"agree": 2, "disagree": 1}, "on_each_pair's_order": {"agree": 3, "disagree": 0}, "mean_difference": -0.29, "mean_absolute_difference_as_percent_of_the_mean_size": 26.3, "mean_absolute_difference_in_changes_between_members_as_percent_of_their_mean_size": 3.8}, "LDA against r²SCAN+rVV10": {"on_each_member's_sign": {"agree": 2, "disagree": 1}, "on_each_pair's_order": {"agree": 3, "disagree": 0}, "mean_difference": -0.283, "mean_absolute_difference_as_percent_of_the_mean_size": 25.7, "mean_absolute_difference_in_changes_between_members_as_percent_of_their_mean_size": 6.3}, "RPBE against r²SCAN+rVV10": {"on_each_member's_sign": {"agree": 2, "disagree": 0, "too_close_to_tell": 1}, "on_each_pair's_order": {"agree": 3, "disagree": 0}, "mean_difference": -0.163, "mean_absolute_difference_as_percent_of_the_mean_size": 14.8, "mean_absolute_difference_in_changes_between_members_as_percent_of_their_mean_size": 1.3}}}, {"quantity": "the upward polarisation in the film's middle, as a share of the bulk's at the same strain, after relaxing from the upward state", "methods_and_checks": ["Each is a shorted, periodic stack at 0 K, relaxed in r²SCAN+rVV10 in VASP from one domain, with interfaces that the learned potential PET-MAD proposed. The other methods are single points on that structure. The electrodes are strained onto the film, by amounts and in cells that can differ between members. An alloy is one ordered arrangement. A stack with an electrode of pure Fe, Co or Ni has collinear spin, and any other has no spin, even if it's magnetic. The barriers' changes on switching also miss our mark. Eight are a mean of 0.7 eV (130%) from measured ones, which is worse than guessing no change. SrRuO₃'s screening length on BaTiO₃ is 2.1 and 3.4 times two measured ones. An electrode twice as thick moved two stacks' changes by 0.05 eV (14 and 10%). Faces of nearly the same energy can have very different barriers, and the search can miss a lower one. Between HfO₂, Hf₀.₅Zr₀.₅O₂ and ZrO₂ on one electrode, beyond the usual shift between those films, 30% of the barriers differed by over 0.25 eV (14% of their mean), and the worst by 2.5 eV, which can reverse the change on switching. So such a difference may come from the face that was found, and not from the film or electrode."], "members": [{"member": "Al₀.₆₇Sc₀.₃₃N", "note": "Its cell has 83 Å², with an electrode strained by up to 5%.", "r²SCAN+rVV10": 0.96}, {"member": "Ga₀.₆₇Sc₀.₃₃N", "note": "Its cell has 85 Å², with an electrode strained by up to 4%. ", "r²SCAN+rVV10": 0.99}, {"member": "Zn₀.₆₇Mg₀.₃₃O", "note": "Its cell has 82 Å², with an electrode strained by up to 6%. It has doubts on spin and carriers that may spill into the film in r²SCAN+rVV10.", "r²SCAN+rVV10": 1.01}]}, {"quantity": "the top electrode's electron barrier with the polarisation pointing away from it, less that with it pointing towards it, in eV", "methods_and_checks": ["Each is a shorted, periodic stack at 0 K, relaxed in r²SCAN+rVV10 in VASP from one domain, with interfaces that the learned potential PET-MAD proposed. The other methods are single points on that structure. The electrodes are strained onto the film, by amounts and in cells that can differ between members. An alloy is one ordered arrangement. A stack with an electrode of pure Fe, Co or Ni has collinear spin, and any other has no spin, even if it's magnetic. A barrier is the distance from the Fermi level to the film's band edge, extrapolated to its outermost cations along the straight line of the electrostatic potential at its middle's atoms, whose slope is the field. In a polar (001) fluorite that line is fitted with a tail from each face, which falls to 31% a plane, so its field is the one that the middle would have without the faces' distortions. A cubic electrode on a perovskite starts from one registry in both polarities, and otherwise each polarity has its own lowest interfaces. A change in their bonding can outweigh the imperfect screening, and reverse the sign. The barriers' changes on switching also miss our mark. Eight are a mean of 0.7 eV (130%) from measured ones, which is worse than guessing no change. SrRuO₃'s screening length on BaTiO₃ is 2.1 and 3.4 times two measured ones. An electrode twice as thick moved two stacks' changes by 0.05 eV (14 and 10%). Faces of nearly the same energy can have very different barriers, and the search can miss a lower one. Between HfO₂, Hf₀.₅Zr₀.₅O₂ and ZrO₂ on one electrode, beyond the usual shift between those films, 30% of the barriers differed by over 0.25 eV (14% of their mean), and the worst by 2.5 eV, which can reverse the change on switching. So such a difference may come from the face that was found, and not from the film or electrode."], "members": [{"member": "Al₀.₆₇Sc₀.₃₃N", "note": "Its cell has 83 Å², with an electrode strained by up to 5%.", "r²SCAN+rVV10": 0.64, "RPBE": 0.58, "TASK": 0.67}, {"member": "Ga₀.₆₇Sc₀.₃₃N", "note": "Its cell has 85 Å², with an electrode strained by up to 4%. "}, {"member": "Zn₀.₆₇Mg₀.₃₃O", "note": "Its cell has 82 Å², with an electrode strained by up to 6%. It has doubts on spin and carriers that may spill into the film in r²SCAN+rVV10.", "r²SCAN+rVV10": -0.34, "PBEsol": -0.4, "LDA": -0.41, "RPBE": -0.37}]}, {"quantity": "the top electrode's effective screening length, in Å", "methods_and_checks": ["Each is a shorted, periodic stack at 0 K, relaxed in r²SCAN+rVV10 in VASP from one domain, with interfaces that the learned potential PET-MAD proposed. The other methods are single points on that structure. The electrodes are strained onto the film, by amounts and in cells that can differ between members. An alloy is one ordered arrangement. A stack with an electrode of pure Fe, Co or Ni has collinear spin, and any other has no spin, even if it's magnetic. A barrier is the distance from the Fermi level to the film's band edge, extrapolated to its outermost cations along the straight line of the electrostatic potential at its middle's atoms, whose slope is the field. In a polar (001) fluorite that line is fitted with a tail from each face, which falls to 31% a plane, so its field is the one that the middle would have without the faces' distortions. The effective screening length is ε₀ times the barrier's change on switching, over the displacement field's. A cubic electrode on a perovskite starts from one registry in both polarities, and otherwise each polarity has its own lowest interfaces. A change in their bonding can outweigh the imperfect screening, and reverse the sign. The barriers' changes on switching also miss our mark. Eight are a mean of 0.7 eV (130%) from measured ones, which is worse than guessing no change. SrRuO₃'s screening length on BaTiO₃ is 2.1 and 3.4 times two measured ones. An electrode twice as thick moved two stacks' changes by 0.05 eV (14 and 10%). Faces of nearly the same energy can have very different barriers, and the search can miss a lower one. Between HfO₂, Hf₀.₅Zr₀.₅O₂ and ZrO₂ on one electrode, beyond the usual shift between those films, 30% of the barriers differed by over 0.25 eV (14% of their mean), and the worst by 2.5 eV, which can reverse the change on switching. So such a difference may come from the face that was found, and not from the film or electrode."], "members": [{"member": "Al₀.₆₇Sc₀.₃₃N", "note": "Its cell has 83 Å², with an electrode strained by up to 5%.", "r²SCAN+rVV10": 0.028}, {"member": "Ga₀.₆₇Sc₀.₃₃N", "note": "Its cell has 85 Å², with an electrode strained by up to 4%. "}, {"member": "Zn₀.₆₇Mg₀.₃₃O", "note": "Its cell has 82 Å², with an electrode strained by up to 6%. It has doubts on spin and carriers that may spill into the film in r²SCAN+rVV10.", "r²SCAN+rVV10": -0.018}]}, {"quantity": "the field along the polarisation, in MV/cm", "methods_and_checks": ["Each is a shorted, periodic stack at 0 K, relaxed in r²SCAN+rVV10 in VASP from one domain, with interfaces that the learned potential PET-MAD proposed. The other methods are single points on that structure. The electrodes are strained onto the film, by amounts and in cells that can differ between members. An alloy is one ordered arrangement. A stack with an electrode of pure Fe, Co or Ni has collinear spin, and any other has no spin, even if it's magnetic. A barrier is the distance from the Fermi level to the film's band edge, extrapolated to its outermost cations along the straight line of the electrostatic potential at its middle's atoms, whose slope is the field. In a polar (001) fluorite that line is fitted with a tail from each face, which falls to 31% a plane, so its field is the one that the middle would have without the faces' distortions. A cubic electrode on a perovskite starts from one registry in both polarities, and otherwise each polarity has its own lowest interfaces. A change in their bonding can outweigh the imperfect screening, and reverse the sign. The barriers' changes on switching also miss our mark. Eight are a mean of 0.7 eV (130%) from measured ones, which is worse than guessing no change. SrRuO₃'s screening length on BaTiO₃ is 2.1 and 3.4 times two measured ones. An electrode twice as thick moved two stacks' changes by 0.05 eV (14 and 10%). Faces of nearly the same energy can have very different barriers, and the search can miss a lower one. Between HfO₂, Hf₀.₅Zr₀.₅O₂ and ZrO₂ on one electrode, beyond the usual shift between those films, 30% of the barriers differed by over 0.25 eV (14% of their mean), and the worst by 2.5 eV, which can reverse the change on switching. So such a difference may come from the face that was found, and not from the film or electrode."], "members": [{"member": "Al₀.₆₇Sc₀.₃₃N", "note": "Its cell has 83 Å², with an electrode strained by up to 5%.", "r²SCAN+rVV10": -3.7, "PBEsol": -3.27, "LDA": -3.25, "RPBE": -3.39, "TASK": -3.88}, {"member": "Ga₀.₆₇Sc₀.₃₃N", "note": "Its cell has 85 Å², with an electrode strained by up to 4%. "}, {"member": "Zn₀.₆₇Mg₀.₃₃O", "note": "Its cell has 82 Å², with an electrode strained by up to 6%. It has doubts on spin and carriers that may spill into the film in r²SCAN+rVV10.", "r²SCAN+rVV10": 1.85, "PBEsol": 2.21, "LDA": 2.23, "RPBE": 2.02}]}]}